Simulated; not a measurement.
{"formula": "CaZrRh2", "space_group": "P4/mmm", "property": "orbital make-up of the electronic states", "method": {"name": "r²SCAN, with Löwdin's projections of the states", "program": "our DFT code", "known_error": "In our tests on 61 crystals, our DFT code and VASP agreed within 0.05 eV on a centre and 1 point on a share nine times in ten, but another choice of orbitals often changes a share by 10 to 60% of itself, and typically moves a centre by 0.1 eV, or by 0.3 for an early metal's d and 0.7 for a metal's p."}, "notes": ["Our DFT code projects the states on free atoms' orbitals, made orthogonal by Löwdin's method, and our own script averages over energy, so counts and shares are approximate.", "A shell's centre is the mean energy of the middle 80% of its filled states, over all its element's atoms, and its marks are the means around their 10% and 90% points. Its count includes its share of the bonds, so a formally empty shell has one too.", "Energies are from the Fermi level, and states are counted down to −12 eV, or −17 for Zr 4d. A shell may have gaps between its marks, so its centre is a mean and needn't be a level. Weight in a distant band can pull a mark far out, and the centre too.", "Densities of states are of both spins, and are converged to about 5%, except beside narrow peaks and in dips. Those at the Fermi level are averaged over about 0.1 eV, so beside a steep edge they take in its tail.", "The rest of the states lies in shells that aren't named, such as most elements' outer s, or in no orbital, as between the atoms. Most metals' empty p shells aren't projected on, so their neighbours' counts and shares take in part of that weight.", "The empty d shell of Ca is projected on for the shares, and not for the counts.", "The d shell of Ca is wide enough to take in part of the neighbours' states, so its weight at the Fermi level can be too high."], "structure": {"cell": {"a": 3.283, "c": 6.999}, "sites": [["Ca", "1a", 0, 0, 0], ["Zr", "1b", 0, 0, 0.5], ["Rh", "2h", 0.5, 0.5, 0.2852]], "relaxed_in": "r²SCAN", "starting_structure": "a calculated one from the Alexandria database"}, "values": {"filled_shells": {"Zr 4d": {"electrons_per_atom": 2.9, "centre_eV": -3.03, "lower_mark_eV": -4.3, "upper_mark_eV": -0.8}, "Rh 4d": {"electrons_per_atom": 8.5, "centre_eV": -2.59, "lower_mark_eV": -3.9, "upper_mark_eV": -1.4}}, "states_at_the_fermi_level_per_eV_per_atom": 0.38, "mean_states_per_eV_per_atom_in_ranges_from_the_fermi_level": {"−1.5 to 0 eV": 0.54, "−0.3 to 0 eV": 0.34, "0 to 0.3 eV": 0.44, "0 to 1.5 eV": 0.68}, "shares_at_the_fermi_level_percent": {"Rh 4d": 45, "Zr 4d": 18, "Ca 3d": 11, "the rest": 26}, "states_at_the_fermi_level_per_eV_per_atom_of_its_element": {"Ca 3d": 0.17, "Zr 4d": 0.28, "Rh 4d": 0.34}}, "ground_state": {"method": "r²SCAN", "program": "our DFT code", "energy_above_hull_meV_per_atom": 0, "magnetic_order": "none"}, "notes_on_the_results": {"notes": ["Within 1.5 eV of the Fermi level the density of states, per eV and atom and averaged over about 0.1 eV, is highest (1.48) at the lower end of that range. Within 1.5 eV of the Fermi level it is lowest (0.32) at −0.15 eV."]}, "run_times": {"this_property": ["Our DFT code, r²SCAN single point with density of states, 2 runs (4 atoms, 605 k-points, 4,000-point k-mesh for the density of states): 18 to 20 s each on 4 vCPUs (AMD EPYC).", "Of these, the runs added for the analysis of the shells (methods run: r²SCAN) used 72 vCPU-seconds.", "Of these, the runs added for the analysis of the Fermi level (methods run: r²SCAN) used 80 vCPU-seconds.", "A calculation may also rest on runs that weren't added for it."]}}